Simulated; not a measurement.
{"formula": "AgSn2GeSe4", "space_group": "P2/m", "property": "plasma frequency and Fermi velocity", "method": {"name": "r²SCAN", "program": "The DFT code and BoltzTraP2 26.3.1", "known_error": "In our tests on 28 metals, its plasma frequencies missed the measured ones by 13% in the median and were mostly too high, most of all in the magnets Fe and FeSn, at 1.7 and 2.6 times the measured."}, "notes": ["BoltzTraP2 interpolated the bands from 784 irreducible k-points. The sums over the Fermi surface are at 300 K, without spin–orbit coupling. The plasma frequency is Drude's, unscreened. All electrons are taken to have one mean free path λ, which isn't calculated. Correlations that make electrons heavier are left out."], "values": {"plasma_frequency_eV": 3.51, "rms_fermi_velocity_1e5_m_per_s": 6.38, "resistivity_times_mean_free_path_1e-16_ohm_m2": 26.4, "lowest_plasma_frequency_eV": 3.3, "highest_plasma_frequency_eV": 3.85, "resistivity_times_mean_free_path_along_best_axis_1e-16_ohm_m2": 21.7, "resistivity_times_mean_free_path_along_worst_axis_1e-16_ohm_m2": 29.8}, "structure": {"cell": {"a": 7.01, "b": 4.075, "c": 7.087, "beta": 109.55}, "sites": [["Ag", "1a", 0, 0, 0], ["Sn", "1e", 0.5, 0.5, 0], ["Sn", "1g", 0.5, 0, 0.5], ["Ge", "1f", 0, 0.5, 0.5], ["Se", "2m", 0.2366, 0, 0.7409], ["Se", "2n", 0.2393, 0.5, 0.2508]], "relaxed_in": "r²SCAN", "starting_structure": "a calculated one from the Alexandria database"}, "ground_state": {"method": "r²SCAN", "program": "dft", "energy_above_hull_meV_per_atom": 59, "magnetic_order": "none"}, "notes_on_the_results": {"notes": ["The plasma frequency is 3.85 eV at 5° from [10−1], 3.35 along b and 3.30 at 4° from [101], with a root mean square of 3.51. On their own k-mesh, these sums have 0.28 states per eV and atom at the Fermi level.", "The resistivity times λ is 21.7 × 10⁻¹⁶ Ω m² at 6° from [10−1], 29.3 along b and 29.8 at 5° from [101], with a harmonic mean of 26.4."]}, "run_times": {"this_property": ["r²SCAN single point with band energies, 5 runs (8 atoms, 240 k-points): from 11 s (bands at 113 k-points) to 36 s (bands at 784 k-points) on 16 vCPUs, summing to 93 s.", "BoltzTraP2, band interpolation and Boltzmann transport, 3 runs (8 atoms, 2 bands): from 3 s (113 irreducible k-points) to 5 s (784 irreducible k-points) on 4 vCPUs (AMD EPYC), summing to 12 s.", "Together these used 26 vCPU-minutes."]}}